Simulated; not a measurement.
{"formula": "Ba2VS4", "space_group": "P2_1/m", "property": "electronic permittivity and Born charges", "method": {"name": "HSE06 perturbation theory, with the ions held, on the structure from r²SCAN+rVV10, in its magnetic order and averaged over that order's domains", "program": "dft", "known_error": "In our tests of HSE06 on 15 magnetic insulators, beside four in which it gave no value or didn't finish, the electronic permittivity was typically 6% from the measured one, and no crystal's mean error was much over 10%, except in two compounds of Eu, whose values were 20 and 51% too high."}, "notes": ["The indices and the reflectance, at normal incidence, hold well below the gap and above the vibrations, and the polarisability is by Clausius and Mossotti's relation. A single permittivity is a mean over directions, and the single index and the reflectance follow from the mean electronic permittivity. The principal indices are listed lowest first, and the birefringence is their spread.", "Tensors have x along a and y in the plane of a and b, and a Born tensor is that of the atom at its site's listed position, with a row for each direction of the field. An element's sites are numbered in the structure's order.", "The structure's stability wasn't tested in HSE06.", "The remaining notes are on the crystal's structure and ground state.", "r²SCAN+rVV10 can choose the wrong magnetic order, or give one to a crystal that really has none."], "caution": "Some of these results are doubtful; see the notes after them.", "values": {"electronic_permittivity": 5.2, "refractive_index": 2.28, "principal_refractive_indices": [2.19, 2.273, 2.378], "birefringence": 0.188, "reflectance_below_the_gap": 0.152, "electronic_polarisability_Å3_per_formula_unit": 26.3, "electronic_permittivity_tensor": [[4.93, 0, -0.18], [0, 5.65, 0], [-0.18, 0, 5.03]], "born_charges_e": [{"site": "Ba1", "mean": 2.92, "tensor": [[2.55, 0, 0.11], [0, 2.68, 0], [-0.17, 0, 3.54]]}, {"site": "Ba2", "mean": 2.4, "tensor": [[2.78, 0, -0.24], [0, 2.44, 0], [-0.04, 0, 1.96]]}, {"site": "V", "mean": 2.85, "tensor": [[2.22, 0, -0.48], [0, 3.67, 0], [-0.42, 0, 2.66]]}, {"site": "S1", "mean": -2.07, "tensor": [[-1.64, 0, -0.15], [0, -1.71, 0], [-0.45, 0, -2.87]]}, {"site": "S2", "mean": -2.17, "tensor": [[-2.81, 0, 0.89], [0, -1.58, 0], [1.12, 0, -2.12]]}, {"site": "S3", "mean": -1.96, "tensor": [[-1.55, 0.3, -0.06], [0.62, -2.75, 0.2], [-0.02, 0.11, -1.59]]}]}, "structure": {"cell": {"a": 6.695, "b": 6.661, "c": 8.994, "beta": 109.62}, "sites": [["Ba", "2e", 0.194, 0.25, 0.4167], ["Ba", "2e", 0.2929, 0.25, 0.9631], ["V", "2e", 0.704, 0.25, 0.7858], ["S", "2e", 0.858, 0.25, 0.0465], ["S", "2e", 0.9176, 0.25, 0.6438], ["S", "4f", 0.4866, 0.5044, 0.7211]], "relaxed_in": "r²SCAN+rVV10", "starting_structure": "a calculated one from the Alexandria database"}, "ground_state": {"method": "r²SCAN+rVV10", "program": "dft", "energy_above_hull_meV_per_atom": 17, "magnetic_order": "ferromagnetic", "kind_of_order_is_decided_in_this_method": false}, "notes_on_the_results": {"notes": ["Where the gap without exact exchange is narrow or closed, as it is here, HSE06's electronic permittivity can be far off.", "The remaining notes are on the crystal's structure and ground state.", "The magnetic order is undecided, since an order that lay near or below parallel spins in rougher runs has no final run on this structure.", "A distortion to a lower symmetry strains the crystal by up to 0.3% and shifts atoms by up to 0.02 Å, which is averaged out in the structure that is given.", "Calculated moments can open a gap as narrow as this crystal's in one that is really a metal, as r²SCAN's do in TaSe₂, though a real gap may also be wider."]}, "run_times": {"this_property": ["HSE06 single point (14 atoms, 24 k-points, spin-polarised): 81 s on 16 vCPUs (AMD EPYC).", "HSE06 DFPT permittivity and Born charges with their ground state (14 atoms, 24 k-points, further k-points of its own for the field's response, spin-polarised): 8.9 min on 32 vCPUs (AMD EPYC).", "Together these used 5.1 vCPU-hours."]}}